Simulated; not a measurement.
{"material": "amorphous Al₀.₇Nd₀.₃O₁.₅ on monolayer WS₂", "family": "amorphous insulators on monolayer channels", "design": {"channel": "WS2", "host": "Al", "guest": "Nd", "share": 0.3, "nitrogen": 0}, "what": "one periodic stack of amorphous Al₀.₇Nd₀.₃O₁.₅ and monolayer WS₂, with two interfaces", "formula": "Al35Nd15W12H8O79S24", "method": "A stack is periodic, with one perfect trigonal prismatic sheet of 12 formula units between the two faces of a film of the insulator. The film was melted and quenched alone by the learned potential PET-MAD, with every mass set to 25 u, and four hydrogens on each face, which extra anions balance (two H₂O in an oxide). Restraints kept it within 21 Å, the anions apart, and each hydrogen on an anion near its face. That potential, with D3's dispersion, laid the sheet on the film and set the stack's height. Then r²SCAN+rVV10 relaxed its atoms for up to about eight steps at Γ, and r²SCAN at one other k-point lined up the sheet and the film's middle by the potentials at their atoms. The insulator's edges are medians over 6 cells of the glass alone, which PET-MAD quenched and r²SCAN relaxed. They are from PBE0 with 1/ε∞ of exact exchange, in one snapshot of PET-MAD's zero-point and 300 K vibrations. The sheet is cut from the 2H crystal, as r²SCAN+rVV10 relaxes that. Its edges are the free sheet's in HSE06, each moved as spin–orbit coupling moves r²SCAN's. The code is our DFT code, but for the crystal, the spin–orbit shifts and the glass's ε∞, which are VASP's.", "check_against_measurements": {"summary": "This method failed its check, against 20 barriers for holes by photoemission on MoS₂ and WS₂ of one or more layers. A change of insulator was 1.31 eV off (root mean square), where 0.5 was allowed and predicting no change gives 1.28. The values were 1.0 eV off, and the worst, one each of TiO₂ and ZnO, 2.5 eV. Three changes of channel on silica were 0.95 eV off, against 0.57. Six conduction edges by internal photoemission were from 0.4 eV too low to 1.4 eV too high. These figures are from before hydrogen was tethered to the anions in the melt. The channel's gap, which the barrier for electrons subtracts, is unchecked, as are the density, the permittivity and the bonds.", "properties": {}}, "known_limit": "Where our DFT code holds a lanthanide's 4f shell in the core, it uses pslibrary's PAW files with an added f projector. That projector was set by agreement with VASP, so a repeat in VASP isn't wholly independent.", "caveats": ["The barriers rest on the dipoles of the film's faces, which the potential and the assumed amount of hydrogen set, and the standard errors leave that out. The potential feels no long-range field, and nothing keeps a film unpolarised. So a stack's barriers are for the film's middle, between faces whose own can differ by 2 eV. An insulator that is grown on a sheet may meet it quite differently, and its screening of the sheet's gap isn't included.", "A stack has a gap if r²SCAN gives it over 0.3 eV at its one k-point. The others are averaged in, and the mean is unsound if they are the majority.", "The learned potential treated Nd as La. DFT has Nd with its 4f shell in the core, so the edges leave out any 4f levels.", "By our own rule, a cell is partly crystallised if its cations' strongest Bragg peak is over half a perfect crystal's. Glassy ones have 0.15 to 0.4 of it, and some lie between.", "The hybrid's gaps of these glasses can miss those of real films by about 2 eV either way. Silica's is 9.9 eV against a measured 8.9 (Afanas'ev and Stesmans, 2000).", "The quick quench leaves defects in some films, such as molecules of water, or silicon with under four anions."], "against_photoemission": "This very pair wasn't compared. In the check's Al₂O₃ on monolayer WS₂, the barrier for holes is 0.32 eV above one group's measured value. This design may miss by another amount.", "this_stack": {"electron_barrier_ev": 1.996, "hole_barrier_ev": 2.249, "r2scan_gap_at_one_k_point_ev": 2.299}, "mean_of_all_stacks": {"electron_barrier_ev": 2.487, "hole_barrier_ev": 1.757, "percent_with_a_gap": 100.0}, "partly_crystallised": false, "strongest_bragg_peak_of_the_cations": 0.193, "closest_pair_across_without_hydrogen": {"atoms": "S–O", "angstrom": 3.02}, "hydrogens_on_no_anion": 0, "oxygens_with_two_or_more_hydrogens": 0, "quench_ps": 15.0, "structure_from_learned_potential": {"lattice_angstrom": [[10.97, 0.0, 0.0], [-5.485, 9.5, 0.0], [0.0, 0.0, 26.74]], "sites_fractional": [["W", 0.1725, 0.6715, 0.0599], ["S", 0.8384, 0.338, 0.0014], ["S", 0.8413, 0.3386, 0.1184], ["W", 0.3393, 0.0039, 0.0606], ["S", 0.006, 0.671, 0.0014], ["S", 0.0064, 0.6728, 0.1184], ["W", 0.174, 0.1715, 0.0587], ["S", 0.8393, 0.8368, 0.001], ["S", 0.8393, 0.8384, 0.1176], ["W", 0.3397, 0.5052, 0.0594], ["S", 0.0064, 0.1716, 0.0004], ["S", 0.005, 0.17, 0.115], ["W", 0.5062, 0.8383, 0.0595], ["S", 0.1732, 0.5057, 0.0011], ["S", 0.1721, 0.5037, 0.1181], ["W", 0.5071, 0.3396, 0.0604], ["S", 0.1752, 0.0049, 0.0012], ["S", 0.1718, 0.0057, 0.1179], ["W", 0.6727, 0.6712, 0.0595], ["S", 0.3414, 0.3392, 0.0011], ["S", 0.3382, 0.3378, 0.1176], ["W", 0.8374, 0.0031, 0.0586], ["S", 0.5063, 0.6714, 0.001], ["S", 0.5067, 0.6718, 0.1175], ["W", 0.6743, 0.1711, 0.0606], ["S", 0.3392, 0.8386, 0.0016], ["S", 0.3397, 0.8374, 0.1185], ["W", 0.8397, 0.5049, 0.0601], ["S", 0.5075, 0.1718, 0.004], ["S", 0.5063, 0.1716, 0.1189], ["W", 0.0064, 0.838, 0.0595], ["S", 0.6732, 0.5045, 0.0016], ["S", 0.6733, 0.5067, 0.1185], ["W", 0.0059, 0.339, 0.0589], ["S", 0.6717, 0.0054, 0.0009], ["S", 0.6733, 0.0032, 0.1182], ["O", 0.6554, 0.5657, 0.6139], ["Al", 0.933, 0.7502, 0.8496], ["Nd", 0.7121, 0.1425, 0.3381], ["Al", 0.2534, 0.8193, 0.7084], ["O", 0.6385, 0.8654, 0.4126], ["O", 0.8249, 0.0121, 0.3294], ["O", 0.2377, 0.0947, 0.5274], ["Al", 0.7685, 0.7973, 0.7639], ["O", 0.6502, 0.7337, 0.2258], ["O", 0.5961, 0.0236, 0.8247], ["O", 0.0276, 0.4457, 0.4576], ["Al", 0.2036, 0.7515, 0.581], ["Al", 0.4994, 0.6402, 0.2617], ["O", 0.6236, 0.7117, 0.3313], ["Al", 0.0779, 0.948, 0.7561], ["O", 0.9699, 0.8451, 0.2688], ["O", 0.1617, 0.5849, 0.5561], ["Al", 0.7711, 0.9522, 0.5607], ["O", 0.6374, 0.8194, 0.5944], ["O", 0.7803, 0.1247, 0.5658], ["O", 0.6908, 0.15, 0.735], ["Nd", 0.6417, 0.4508, 0.785], ["O", 0.1279, 0.6769, 0.7431], ["Al", 0.2916, 0.2365, 0.4864], ["Al", 0.4636, 0.5357, 0.7173], ["O", 0.9283, 0.6319, 0.3458], ["O", 0.2923, 0.8315, 0.8297], ["Nd", 0.0355, 0.9247, 0.4782], ["O", 0.4722, 0.2983, 0.4724], ["O", 0.4819, 0.0112, 0.3121], ["O", 0.6328, 0.6382, 0.7417], ["O", 0.2007, 0.8203, 0.3199], ["Al", 0.9616, 0.5606, 0.7157], ["Al", 0.3807, 0.8858, 0.4864], ["Al", 0.841, 0.6559, 0.3986], ["O", 0.6585, 0.5283, 0.3966], ["O", 0.0981, 0.5073, 0.3492], ["O", 0.9346, 0.014, 0.5933], ["O", 0.4233, 0.8881, 0.7332], ["O", 0.4674, 0.1893, 0.7984], ["Nd", 0.0302, 0.8835, 0.6392], ["Al", 0.5258, 0.5427, 0.3578], ["Nd", 0.9258, 0.5265, 0.5294], ["O", 0.7774, 0.3828, 0.5937], ["O", 0.5529, 0.1893, 0.4091], ["O", 0.3749, 0.5342, 0.5829], ["Nd", 0.1502, 0.4663, 0.2623], ["O", 0.2539, 0.9077, 0.4496], ["O", 0.0924, 0.3317, 0.59], ["Al", 0.5768, 0.1695, 0.8424], ["O", 0.1988, 0.9451, 0.7131], ["Nd", 0.1511, 0.3352, 0.7983], ["O", 0.0982, 0.5073, 0.8213], ["O", 0.375, 0.7944, 0.3763], ["Nd", 0.4513, 0.1642, 0.7015], ["O", 0.2627, 0.2845, 0.8675], ["Al", 0.7504, 0.8573, 0.3638], ["O", 0.7795, 0.7212, 0.8213], ["O", 0.4752, 0.6517, 0.6687], ["O", 0.2815, 0.4676, 0.7306], ["Al", 0.3691, 0.8274, 0.3127], ["O", 0.901, 0.2457, 0.8087], ["O", 0.8287, 0.1569, 0.4264], ["Nd", 0.3282, 0.0476, 0.3669], ["O", 0.8002, 0.941, 0.4976], ["O", 0.243, 0.3663, 0.4954], ["Al", 0.549, 0.3485, 0.4122], ["O", 0.8602, 0.4875, 0.7688], ["O", 0.2642, 0.1315, 0.2978], ["Nd", 0.6258, 0.9337, 0.6796], ["O", 0.2821, 0.0546, 0.6266], ["O", 0.7459, 0.3272, 0.4851], ["Al", 0.7517, 0.0952, 0.7861], ["O", 0.9643, 0.61, 0.8545], ["Al", 0.855, 0.3248, 0.4382], ["O", 0.0697, 0.2461, 0.2232], ["Al", 0.0319, 0.7464, 0.2943], ["O", 0.051, 0.7644, 0.5651], ["Al", 0.9399, 0.1784, 0.6049], ["O", 0.3373, 0.8973, 0.5494], ["Al", 0.7128, 0.0013, 0.4582], ["O", 0.2326, 0.7519, 0.6462], ["O", 0.0098, 0.885, 0.8953], ["O", 0.4062, 0.5571, 0.3991], ["O", 0.8555, 0.1601, 0.6616], ["O", 0.6976, 0.3624, 0.687], ["O", 0.525, 0.1695, 0.5472], ["O", 0.7275, 0.3326, 0.8472], ["O", 0.8762, 0.8304, 0.3958], ["O", 0.814, 0.3772, 0.3826], ["O", 0.4649, 0.7134, 0.8049], ["O", 0.4166, 0.3266, 0.3705], ["O", 0.5618, 0.0182, 0.4777], ["O", 0.016, 0.6023, 0.2574], ["Al", 0.2232, 0.4553, 0.5471], ["Nd", 0.2094, 0.5124, 0.6577], ["Al", 0.7477, 0.4912, 0.6396], ["O", 0.3624, 0.7248, 0.4691], ["Al", 0.3295, 0.3066, 0.312], ["Al", 0.6679, 0.1942, 0.5864], ["Nd", 0.02, 0.0634, 0.2796], ["O", 0.9388, 0.6696, 0.4536], ["O", 0.0716, 0.8413, 0.8061], ["O", 0.3792, 0.6997, 0.2786], ["Al", 0.127, 0.6852, 0.8144], ["O", 0.4642, 0.1178, 0.8947], ["Al", 0.3471, 0.0633, 0.5677], ["O", 0.7382, 0.9401, 0.7621], ["Al", 0.4465, 0.8626, 0.8005], ["Al", 0.906, 0.4214, 0.8245], ["O", 0.9114, 0.6298, 0.6647], ["Al", 0.4576, 0.7315, 0.415], ["Al", 0.543, 0.6356, 0.6094], ["O", 0.1747, 0.1416, 0.4348], ["O", 0.4614, 0.4776, 0.2954], ["O", 0.9196, 0.8682, 0.7232], ["Nd", 0.1454, 0.6724, 0.4121], ["Al", 0.9242, 0.4651, 0.3319], ["O", 0.8695, 0.3276, 0.2894], ["Al", 0.5681, 0.1935, 0.481], ["O", 0.4642, 0.3742, 0.7201], ["O", 0.978, 0.4208, 0.6916], ["O", 0.142, 0.1111, 0.7842], ["Nd", 0.2462, 0.0583, 0.8528], ["Al", 0.8024, 0.2739, 0.6909], ["O", 0.3614, 0.5271, 0.2155], ["O", 0.1724, 0.3089, 0.3218], ["O", 0.5802, 0.099, 0.64], ["Nd", 0.165, 0.3546, 0.4081], ["H", 0.9434, 0.5649, 0.2322], ["H", 0.7384, 0.7558, 0.2411], ["H", 0.3742, 0.4609, 0.1959], ["H", 0.0429, 0.2291, 0.1883], ["H", 0.4949, 0.1244, 0.9289], ["H", 0.2952, 0.3362, 0.8984], ["H", 0.5412, 0.7204, 0.8246], ["H", 0.965, 0.8839, 0.9263]]}, "structure_after_r2scan": {"lattice_angstrom": [[10.97, 0.0, 0.0], [-5.485, 9.5, 0.0], [0.0, 0.0, 26.74]], "sites_fractional": [["W", 0.2112, 0.7356, 0.0529], ["S", 0.8777, 0.4028, 0.9943], ["S", 0.8795, 0.4031, 0.1119], ["W", 0.3792, 0.0701, 0.0532], ["S", 0.0444, 0.735, 0.9945], ["S", 0.0453, 0.7361, 0.1119], ["W", 0.212, 0.2357, 0.0525], ["S", 0.8771, 0.9022, 0.9949], ["S", 0.8782, 0.9027, 0.1119], ["W", 0.378, 0.5698, 0.0527], ["S", 0.0447, 0.2358, 0.9939], ["S", 0.0457, 0.2365, 0.1106], ["W", 0.5453, 0.9025, 0.0531], ["S", 0.2115, 0.5697, 0.9937], ["S", 0.2114, 0.5696, 0.1114], ["W", 0.5462, 0.4031, 0.0532], ["S", 0.2125, 0.0693, 0.9942], ["S", 0.2117, 0.0696, 0.1116], ["W", 0.7107, 0.7353, 0.0534], ["S", 0.3794, 0.403, 0.9941], ["S", 0.3786, 0.4025, 0.1109], ["W", 0.8778, 0.0692, 0.0529], ["S", 0.5452, 0.7362, 0.9942], ["S", 0.5437, 0.7355, 0.1118], ["W", 0.7121, 0.2362, 0.0535], ["S", 0.3786, 0.9027, 0.9946], ["S", 0.3782, 0.9024, 0.1117], ["W", 0.8783, 0.5694, 0.0533], ["S", 0.5468, 0.2377, 0.9949], ["S", 0.5454, 0.2364, 0.1122], ["W", 0.0451, 0.9024, 0.0531], ["S", 0.7122, 0.5697, 0.9944], ["S", 0.7118, 0.5696, 0.1122], ["W", 0.0453, 0.4035, 0.0525], ["S", 0.7114, 0.0698, 0.9944], ["S", 0.7117, 0.0689, 0.112], ["O", 0.652, 0.5655, 0.6159], ["Al", 0.9349, 0.7451, 0.8491], ["Nd", 0.6926, 0.1148, 0.3437], ["Al", 0.2469, 0.8084, 0.707], ["O", 0.6247, 0.8429, 0.4174], ["O", 0.8102, 0.9927, 0.3346], ["O", 0.2372, 0.0821, 0.5265], ["Al", 0.7579, 0.7837, 0.7652], ["O", 0.5945, 0.6906, 0.2262], ["O", 0.5901, 0.0129, 0.8245], ["O", 0.0131, 0.4307, 0.4594], ["Al", 0.193, 0.7324, 0.5817], ["Al", 0.4371, 0.5918, 0.2568], ["O", 0.63, 0.6882, 0.3394], ["Al", 0.0626, 0.9314, 0.7534], ["O", 0.9593, 0.8266, 0.2755], ["O", 0.1465, 0.5638, 0.5568], ["Al", 0.7702, 0.9458, 0.5638], ["O", 0.6329, 0.8192, 0.5992], ["O", 0.7863, 0.1219, 0.5685], ["O", 0.6855, 0.1451, 0.7366], ["Nd", 0.6402, 0.4213, 0.7741], ["O", 0.1292, 0.6607, 0.741], ["Al", 0.2961, 0.2263, 0.4856], ["Al", 0.4544, 0.5208, 0.7205], ["O", 0.9179, 0.6176, 0.3549], ["O", 0.2867, 0.8251, 0.8284], ["Nd", 0.0332, 0.9157, 0.4812], ["O", 0.4722, 0.2762, 0.4683], ["O", 0.4663, 0.9802, 0.3164], ["O", 0.6215, 0.6152, 0.7486], ["O", 0.186, 0.8015, 0.3306], ["Al", 0.9604, 0.5468, 0.7132], ["Al", 0.3723, 0.8642, 0.4875], ["Al", 0.8335, 0.6504, 0.4066], ["O", 0.6557, 0.5187, 0.4056], ["O", 0.0647, 0.4721, 0.3583], ["O", 0.9338, 0.0005, 0.5955], ["O", 0.4188, 0.8901, 0.7311], ["O", 0.4608, 0.1761, 0.7946], ["Nd", 0.0217, 0.8674, 0.6395], ["Al", 0.5215, 0.5188, 0.3614], ["Nd", 0.9213, 0.5153, 0.5298], ["O", 0.7712, 0.3809, 0.5935], ["O", 0.5449, 0.1499, 0.4112], ["O", 0.3692, 0.5335, 0.5873], ["Nd", 0.1068, 0.4206, 0.2753], ["O", 0.2509, 0.8932, 0.4494], ["O", 0.097, 0.3185, 0.5966], ["Al", 0.5699, 0.1596, 0.8401], ["O", 0.1849, 0.9288, 0.711], ["Nd", 0.141, 0.3177, 0.7994], ["O", 0.0942, 0.495, 0.8216], ["O", 0.3586, 0.7497, 0.3765], ["Nd", 0.4394, 0.1491, 0.6982], ["O", 0.2484, 0.2595, 0.8659], ["Al", 0.7427, 0.8396, 0.3701], ["O", 0.787, 0.7374, 0.8248], ["O", 0.4733, 0.6466, 0.674], ["O", 0.271, 0.4489, 0.7326], ["Al", 0.3475, 0.7979, 0.316], ["O", 0.8973, 0.2317, 0.8098], ["O", 0.8157, 0.1399, 0.4273], ["Nd", 0.3258, 0.0344, 0.3714], ["O", 0.8, 0.9313, 0.5006], ["O", 0.2411, 0.3519, 0.4994], ["Al", 0.5801, 0.332, 0.4098], ["O", 0.8673, 0.4805, 0.7679], ["O", 0.2459, 0.1099, 0.3045], ["Nd", 0.6216, 0.9266, 0.6815], ["O", 0.2811, 0.0369, 0.6273], ["O", 0.7352, 0.3059, 0.4889], ["Al", 0.7467, 0.0848, 0.7857], ["O", 0.9622, 0.6023, 0.8546], ["Al", 0.8412, 0.3068, 0.4409], ["O", 0.0216, 0.2033, 0.2316], ["Al", 0.0193, 0.7291, 0.3028], ["O", 0.0431, 0.751, 0.5661], ["Al", 0.9414, 0.1659, 0.6103], ["O", 0.3263, 0.8777, 0.5497], ["Al", 0.7051, 0.9831, 0.4612], ["O", 0.2282, 0.7348, 0.6461], ["O", 0.0319, 0.8829, 0.894], ["O", 0.394, 0.523, 0.403], ["O", 0.851, 0.1373, 0.6661], ["O", 0.6904, 0.3605, 0.6895], ["O", 0.518, 0.1517, 0.5494], ["O", 0.7203, 0.3225, 0.8437], ["O", 0.8776, 0.828, 0.403], ["O", 0.7733, 0.3578, 0.3889], ["O", 0.4518, 0.7038, 0.8007], ["O", 0.4487, 0.312, 0.3646], ["O", 0.5549, 0.9951, 0.483], ["O", 0.9973, 0.5765, 0.2688], ["Al", 0.2193, 0.4409, 0.5513], ["Nd", 0.205, 0.502, 0.6603], ["Al", 0.742, 0.4871, 0.6403], ["O", 0.3439, 0.6991, 0.4697], ["Al", 0.3183, 0.2864, 0.3183], ["Al", 0.6716, 0.193, 0.5851], ["Nd", 0.0085, 0.0424, 0.2891], ["O", 0.9389, 0.6642, 0.4593], ["O", 0.0665, 0.827, 0.8023], ["O", 0.3305, 0.6613, 0.278], ["Al", 0.1224, 0.6721, 0.8128], ["O", 0.4541, 0.1065, 0.8925], ["Al", 0.3394, 0.0449, 0.5678], ["O", 0.7248, 0.926, 0.7601], ["Al", 0.44, 0.8565, 0.7981], ["Al", 0.9028, 0.411, 0.8242], ["O", 0.9083, 0.6231, 0.665], ["Al", 0.4451, 0.6993, 0.4178], ["Al", 0.5381, 0.6335, 0.6137], ["O", 0.1745, 0.1342, 0.4347], ["O", 0.4297, 0.4611, 0.2992], ["O", 0.9037, 0.8502, 0.7213], ["Nd", 0.137, 0.6598, 0.4145], ["Al", 0.897, 0.4459, 0.3394], ["O", 0.8464, 0.306, 0.2978], ["Al", 0.5573, 0.1693, 0.4832], ["O", 0.4527, 0.3577, 0.7158], ["O", 0.9645, 0.4052, 0.6847], ["O", 0.1295, 0.0956, 0.7809], ["Nd", 0.2429, 0.044, 0.8444], ["Al", 0.7845, 0.2542, 0.6866], ["O", 0.2953, 0.4711, 0.2163], ["O", 0.158, 0.284, 0.3313], ["O", 0.6051, 0.118, 0.6437], ["Nd", 0.1526, 0.3417, 0.4158], ["H", 0.9269, 0.5436, 0.2429], ["H", 0.6759, 0.7168, 0.2468], ["H", 0.3029, 0.4009, 0.1973], ["H", 0.0169, 0.2021, 0.1956], ["H", 0.4519, 0.0356, 0.9144], ["H", 0.292, 0.3124, 0.8958], ["H", 0.5265, 0.7072, 0.8205], ["H", 0.9863, 0.9071, 0.9196]]}, "definitions": "The barrier for holes is the channel's valence edge less the insulator's, and that for electrons is the insulator's conduction edge less the channel's. By our own rule, the glass's valence edge passes over one filled level for every 20 anions, which in oxides usually puts it 0.2 to 0.7 eV under the highest, and with nitrogen can put it further. Its conduction edge passes over up to as many empty levels that are spread over fewer than ten atoms.", "run_times": ["r²SCAN and HSE06 on the channel in our DFT code, 2 runs (3 to 12 atoms): 22 to 28 s each on 16 vCPUs (AMD EPYC, Intel Xeon).", "melt, quench and vibrations of the glass with PET-MAD, 6 runs (115 atoms): 969 to 2,540 s each on 4 vCPUs (AMD EPYC, Intel Xeon).", "r²SCAN relaxation of the glass in our DFT code, 6 runs (115 atoms): 91 to 423 s each on 16 vCPUs (AMD EPYC, Intel Xeon).", "levels of the glass in our DFT code, once with HSE06 and twice with dielectric-dependent PBE0, 6 runs (115 atoms): 174 to 506 s each on 16 vCPUs (AMD EPYC, Intel Xeon).", "melt and quench of the film with PET-MAD, 16 runs (137 atoms): 819 to 2,213 s each on 4 vCPUs (AMD EPYC, Intel Xeon).", "relaxation of the sheet on the film with PET-MAD and D3, 16 runs (173 atoms): 257 to 993 s each on 4 vCPUs (AMD EPYC, Intel Xeon).", "r²SCAN+rVV10 relaxation of the stack in our DFT code, 16 runs (173 atoms): 75 to 126 s each on 16 vCPUs (AMD EPYC, Intel Xeon)."]}